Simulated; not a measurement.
{"series": "Ions by the loss of X from B(NEtMe)X2, in the gas", "what_changes": "the ligand X", "about": "These values are gathered from the members' own records, and the series may have further members that aren't given here. A pair of members is compared in the methods that have both. The methods disagree on it if two put it in opposite orders, each by more than any stated margin, and it's otherwise too close to tell if one is within that margin. Signs are counted likewise. A percentage is null where the mean size is within the margin. Agreement between methods doesn't show that they're right.", "quantities": [{"quantity": "the threshold at 0 K of dissociative attachment, with the electron on what is lost, in eV", "methods_and_checks": ["A threshold is the least energy that an electron has to bring for the parts at rest, with no barrier or resonance calculated, and a negative one means that the step gives out energy. Single points in PySCF, in a triple-zeta basis with diffuse functions (quadruple zeta for CCSD(T)), on ωB97X-D3(BJ) structures, with a shared spin–orbit shift and, unless the value is vertical, zero-point energy. A member may never have been made. Each ion has the lowest form that any start reached. Other isomers weren't searched for, and may lie lower. Thresholds of attachment aren't checked against measurements."], "members": [{"member": "e⁻ + BH2(NEtMe) → BH(NEtMe) + H⁻ (X = H)", "ωB97M-V": 3.81, "PBE0-D3(BJ)": 3.75, "r²SCAN-D4": 3.61, "B2GP-PLYP-D3(BJ)": 3.94, "CCSD(T)": 3.8}, {"member": "e⁻ + BMe2(NEtMe) → BMe(NEtMe) + CH3⁻ (X = Me)", "ωB97M-V": 4.37, "PBE0-D3(BJ)": 4.28, "r²SCAN-D4": 4.1, "B2GP-PLYP-D3(BJ)": 4.29, "CCSD(T)": 4.27}, {"member": "e⁻ + BCl2(NEtMe) → BCl(NEtMe) + Cl⁻ (X = Cl)", "ωB97M-V": 1.67, "PBE0-D3(BJ)": 1.55, "r²SCAN-D4": 1.43, "B2GP-PLYP-D3(BJ)": 1.58, "CCSD(T)": 1.61}], "agreement": {"margin": 0.05, "all methods": {"on_each_member's_sign": {"agree": 3, "disagree": 0}, "on_each_pair's_order": {"agree": 3, "disagree": 0}}, "PBE0-D3(BJ) against ωB97M-V": {"on_each_member's_sign": {"agree": 3, "disagree": 0}, "on_each_pair's_order": {"agree": 3, "disagree": 0}, "mean_difference": -0.09, "mean_absolute_difference_as_percent_of_the_mean_size": 2.7, "mean_absolute_difference_in_changes_between_members_as_percent_of_their_mean_size": 2.2}, "r²SCAN-D4 against ωB97M-V": {"on_each_member's_sign": {"agree": 3, "disagree": 0}, "on_each_pair's_order": {"agree": 3, "disagree": 0}, "mean_difference": -0.237, "mean_absolute_difference_as_percent_of_the_mean_size": 7.2, "mean_absolute_difference_in_changes_between_members_as_percent_of_their_mean_size": 2.6}, "B2GP-PLYP-D3(BJ) against ωB97M-V": {"on_each_member's_sign": {"agree": 3, "disagree": 0}, "on_each_pair's_order": {"agree": 3, "disagree": 0}, "mean_difference": -0.0133, "mean_absolute_difference_as_percent_of_the_mean_size": 3.0, "mean_absolute_difference_in_changes_between_members_as_percent_of_their_mean_size": 8.1}, "CCSD(T) against ωB97M-V": {"on_each_member's_sign": {"agree": 3, "disagree": 0}, "on_each_pair's_order": {"agree": 3, "disagree": 0}, "mean_difference": -0.0567, "mean_absolute_difference_as_percent_of_the_mean_size": 1.7, "mean_absolute_difference_in_changes_between_members_as_percent_of_their_mean_size": 3.3}}}, {"quantity": "the threshold at 0 K of dissociative ionisation, in eV", "methods_and_checks": ["A threshold is the least energy that an electron has to bring for the parts at rest, with no barrier or resonance calculated, and a negative one means that the step gives out energy. Single points in PySCF, in a triple-zeta basis with diffuse functions (quadruple zeta for CCSD(T)), on ωB97X-D3(BJ) structures, with a shared spin–orbit shift and, unless the value is vertical, zero-point energy. A member may never have been made. Each ion has the lowest form that any start reached. Other isomers weren't searched for, and may lie lower. The check that follows covers only the members that are marked as within it. On 16 measured thresholds of dissociative ionisation (of halomethanes, three hydrides and three carbonyls), ωB97M-V is off by a mean of 0.25 eV (2.1%), which passes the limit of 3% that was set beforehand, as do its trends."], "members": [{"member": "e⁻ + BH2(NEtMe) → BH(NEtMe)⁺ + H + 2 e⁻ (X = H)", "ωB97M-V": 10.65, "PBE0-D3(BJ)": 10.64, "r²SCAN-D4": 10.66, "B2GP-PLYP-D3(BJ)": 10.61, "CCSD(T)": 10.74}, {"member": "e⁻ + BMe2(NEtMe) → BMe(NEtMe)⁺ + CH3 + 2 e⁻ (X = Me)", "ωB97M-V": 9.81, "PBE0-D3(BJ)": 9.8, "r²SCAN-D4": 9.62, "B2GP-PLYP-D3(BJ)": 9.72, "CCSD(T)": 9.89}, {"member": "e⁻ + BCl2(NEtMe) → BCl(NEtMe)⁺ + Cl + 2 e⁻ (X = Cl)", "ωB97M-V": 11.37, "PBE0-D3(BJ)": 11.4, "r²SCAN-D4": 11.38, "B2GP-PLYP-D3(BJ)": 11.29, "CCSD(T)": 11.42}], "agreement": {"margin": 0.05, "all methods": {"on_each_member's_sign": {"agree": 3, "disagree": 0}, "on_each_pair's_order": {"agree": 3, "disagree": 0}}, "PBE0-D3(BJ) against ωB97M-V": {"on_each_member's_sign": {"agree": 3, "disagree": 0}, "on_each_pair's_order": {"agree": 3, "disagree": 0}, "mean_difference": 0.00333, "mean_absolute_difference_as_percent_of_the_mean_size": 0.2, "mean_absolute_difference_in_changes_between_members_as_percent_of_their_mean_size": 2.6}, "r²SCAN-D4 against ωB97M-V": {"on_each_member's_sign": {"agree": 3, "disagree": 0}, "on_each_pair's_order": {"agree": 3, "disagree": 0}, "mean_difference": -0.0567, "mean_absolute_difference_as_percent_of_the_mean_size": 0.7, "mean_absolute_difference_in_changes_between_members_as_percent_of_their_mean_size": 12.8}, "B2GP-PLYP-D3(BJ) against ωB97M-V": {"on_each_member's_sign": {"agree": 3, "disagree": 0}, "on_each_pair's_order": {"agree": 3, "disagree": 0}, "mean_difference": -0.07, "mean_absolute_difference_as_percent_of_the_mean_size": 0.7, "mean_absolute_difference_in_changes_between_members_as_percent_of_their_mean_size": 3.2}, "CCSD(T) against ωB97M-V": {"on_each_member's_sign": {"agree": 3, "disagree": 0}, "on_each_pair's_order": {"agree": 3, "disagree": 0}, "mean_difference": 0.0733, "mean_absolute_difference_as_percent_of_the_mean_size": 0.7, "mean_absolute_difference_in_changes_between_members_as_percent_of_their_mean_size": 2.6}}}, {"quantity": "the threshold at 0 K of dissociative attachment, with the electron on what remains, in eV", "methods_and_checks": ["A threshold is the least energy that an electron has to bring for the parts at rest, with no barrier or resonance calculated, and a negative one means that the step gives out energy. Single points in PySCF, in a triple-zeta basis with diffuse functions (quadruple zeta for CCSD(T)), on ωB97X-D3(BJ) structures, with a shared spin–orbit shift and, unless the value is vertical, zero-point energy. A member may never have been made. Each ion has the lowest form that any start reached. Other isomers weren't searched for, and may lie lower. Thresholds of attachment aren't checked against measurements."], "members": [{"member": "e⁻ + BH2(NEtMe) → BH(NEtMe)⁻ + H (X = H)", "ωB97M-V": 4.6, "PBE0-D3(BJ)": 4.54, "r²SCAN-D4": 4.53, "B2GP-PLYP-D3(BJ)": 4.65, "CCSD(T)": 4.54}, {"member": "e⁻ + BMe2(NEtMe) → BMe(NEtMe)⁻ + CH3 (X = Me)", "ωB97M-V": 4.48, "PBE0-D3(BJ)": 4.45, "r²SCAN-D4": 4.24, "B2GP-PLYP-D3(BJ)": 4.43, "CCSD(T)": 4.32}, {"member": "e⁻ + BCl2(NEtMe) → BCl(NEtMe)⁻ + Cl (X = Cl)", "ωB97M-V": 4.6, "PBE0-D3(BJ)": 4.69, "r²SCAN-D4": 4.66, "B2GP-PLYP-D3(BJ)": 4.64, "CCSD(T)": 4.51}], "agreement": {"margin": 0.05, "all methods": {"on_each_member's_sign": {"agree": 3, "disagree": 0}, "on_each_pair's_order": {"agree": 2, "disagree": 0, "too_close_to_tell": 1}}, "PBE0-D3(BJ) against ωB97M-V": {"on_each_member's_sign": {"agree": 3, "disagree": 0}, "on_each_pair's_order": {"agree": 2, "disagree": 0, "too_close_to_tell": 1}, "mean_difference": 0.0, "mean_absolute_difference_as_percent_of_the_mean_size": 1.3, "mean_absolute_difference_in_changes_between_members_as_percent_of_their_mean_size": 125.0}, "r²SCAN-D4 against ωB97M-V": {"on_each_member's_sign": {"agree": 3, "disagree": 0}, "on_each_pair's_order": {"agree": 2, "disagree": 0, "too_close_to_tell": 1}, "mean_difference": -0.0833, "mean_absolute_difference_as_percent_of_the_mean_size": 2.7, "mean_absolute_difference_in_changes_between_members_as_percent_of_their_mean_size": 250.0}, "B2GP-PLYP-D3(BJ) against ωB97M-V": {"on_each_member's_sign": {"agree": 3, "disagree": 0}, "on_each_pair's_order": {"agree": 2, "disagree": 0, "too_close_to_tell": 1}, "mean_difference": 0.0133, "mean_absolute_difference_as_percent_of_the_mean_size": 1.0, "mean_absolute_difference_in_changes_between_members_as_percent_of_their_mean_size": 83.3}, "CCSD(T) against ωB97M-V": {"on_each_member's_sign": {"agree": 3, "disagree": 0}, "on_each_pair's_order": {"agree": 2, "disagree": 0, "too_close_to_tell": 1}, "mean_difference": -0.103, "mean_absolute_difference_as_percent_of_the_mean_size": 2.3, "mean_absolute_difference_in_changes_between_members_as_percent_of_their_mean_size": 83.3}}}]}